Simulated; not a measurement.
{"formula": "Ba2ZnGa", "space_group": "R3m", "property": "electric field gradients and quadrupole couplings", "method": {"name": "r²SCAN+rVV10", "program": "dft", "known_error": "In our tests on 74 crystals, none a known magnet or with a U, 83 quadrupole couplings lay typically 10% from the measured ones, but small ones can be far off, and in four salts with nearly degenerate d orbitals Fe's Mössbauer splittings were mostly 1.6 to 3 times too large."}, "notes": ["The gradients are for atoms at rest. Vzz is the tensor's principal value of largest size. A coupling is the size of eQVzz/h, for the isotope's tabulated quadrupole moment Q (Stone, IAEA, INDC(NDS)-0833, 2021). A site's number counts its element's sites in the structure's order.", "The gradients are those of the magnetic state, whose order, uneven filling of the orbitals or slight distortion can give a site a gradient or an asymmetry that the structure's symmetry forbids. Where it makes a site's atoms differ, the largest is given. An NQR line leaves out the hyperfine field of that order, which would split it."], "caution": "Some of these results are doubtful; see the notes after them.", "values": {"sites": {"Ba1": {"Vzz_1e21_V_per_m2": -2.95, "asymmetry": 0.12, "isotope": "137Ba", "quadrupole_coupling_size_MHz": 16.8, "highest_NQR_line_MHz": 8.44}, "Ba2": {"Vzz_1e21_V_per_m2": -1.67, "asymmetry": 0.66, "isotope": "137Ba", "quadrupole_coupling_size_MHz": 9.55, "highest_NQR_line_MHz": 5.11}, "Zn": {"Vzz_1e21_V_per_m2": 9.24, "asymmetry": 0.03, "isotope": "67Zn", "quadrupole_coupling_size_MHz": 27.2, "highest_NQR_line_MHz": 8.17}, "Ga": {"Vzz_1e21_V_per_m2": 1.36, "asymmetry": 0.31, "Vzz_axis": "along c", "isotope": "69Ga", "quadrupole_coupling_size_MHz": 5.64, "highest_NQR_line_MHz": 2.86}}}, "structure": {"cell": {"a": 4.555, "c": 26.052}, "sites": [["Ba", "3a", 0, 0, 0], ["Ba", "3a", 0, 0, 0.169], ["Zn", "3a", 0, 0, 0.4179], ["Ga", "3a", 0, 0, 0.7517]], "relaxed_in": "r²SCAN+rVV10", "starting_structure": "a calculated one from the Alexandria database"}, "ground_state": {"method": "r²SCAN+rVV10", "program": "dft", "energy_above_hull_meV_per_atom": null, "magnetic_order": "antiferromagnetic"}, "notes_on_the_results": {"notes": ["By Löwdin's projections, Ga's p orbital along the axis of Vzz holds 0.95 electrons, and the two across it 0.97 each on average. These counts move charge from anions to cations, so they compare only between sites with like neighbours, and to about 0.03 electron. In our tests an imbalance of under 0.2 electron followed the gradient poorly.", "At Ba1, Ba2 and Zn, a coarser mesh of k-points may change the gradient by up to a quarter, or by 0.04 × 10²¹ V/m² where it is small.", "The remaining notes are on the crystal's structure and ground state.", "Each spin is spread over several atoms or lies between them. The spin density's absolute value adds up to 0.70 μB per formula unit, and the moments within atomic spheres, without their signs, to 0.06. The state that counts as parallel spins has a net moment of 0.96 μB per formula unit. DFT often gives a metal weak moments that the real one lacks, so this one's may not be real.", "In its magnetic order, a distortion strains the crystal by up to 1.0% and shifts atoms by up to 0.05 Å, which is averaged out in the structure that is given."]}, "run_times": {"this_property": ["r²SCAN+rVV10 single point with electric field gradients, 3 runs (8 atoms, spin-polarised): from 5.3 min (588 k-points) to 20 min (1,440 k-points) on 16 vCPUs (Intel Xeon), summing to 37 min.", "r²SCAN+rVV10 single point, 2 runs (8 atoms, 968 k-points, spin-polarised): 6.7 to 8.0 min each on 16 vCPUs (Intel Xeon).", "Together these used 14 vCPU-hours."]}}